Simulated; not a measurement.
{"formula": "SrMg9Ag3", "space_group": "C2/m", "property": "orbital make-up of the electronic states", "method": {"name": "r²SCAN, with Löwdin's projections of the states", "program": "our DFT code", "known_error": "In our tests on 61 crystals, our DFT code and VASP agreed within 0.05 eV on a centre and 1 point on a share nine times in ten, but another choice of orbitals often changes a share by 10 to 60% of itself, and typically moves a centre by 0.1 eV, or by 0.3 for an early metal's d and 0.7 for a metal's p."}, "notes": ["Our DFT code projects the states on free atoms' orbitals, made orthogonal by Löwdin's method, and our own script averages over energy, so counts and shares are approximate.", "A shell's centre is the mean energy of the middle 80% of its filled states, over all its element's atoms, and its marks are the means around their 10% and 90% points. Its count includes its share of the bonds, so a formally empty shell has one too.", "Energies are from the Fermi level, and states are counted down to −12 eV. A shell may have gaps between its marks, so its centre is a mean and needn't be a level. Weight in a distant band can pull a mark far out, and the centre too.", "Densities of states are of both spins, and are converged to about 5%, except beside narrow peaks and in dips. Those at the Fermi level are averaged over about 0.1 eV, so beside a steep edge they take in its tail.", "The empty d shell of Sr is projected on for the shares, and not for the counts.", "The d shell of Sr is wide enough to take in part of the neighbours' states, so its weight at the Fermi level can be too high."], "caution": "Some of these results are doubtful; see the notes after them.", "structure": {"cell": {"a": 5.673, "b": 14.427, "c": 7.524, "beta": 109.87}, "sites": [["Sr", "2a", 0, 0, 0], ["Mg", "2c", 0, 0, 0.5], ["Mg", "8j", 0.0967, 0.3878, 0.2174], ["Mg", "8j", 0.1626, 0.179, 0.3427], ["Ag", "2d", 0, 0.5, 0.5], ["Ag", "4e", 0.25, 0.25, 0]], "relaxed_in": "r²SCAN", "starting_structure": "a calculated one from the Alexandria database"}, "values": {"filled_shells": {"Ag 4d": {"electrons_per_atom": 9.9, "centre_eV": -5.22, "lower_mark_eV": -5.8, "upper_mark_eV": -4.5}}, "states_at_the_fermi_level_per_eV_per_atom": 0.46, "mean_states_per_eV_per_atom_in_ranges_from_the_fermi_level": {"−1.5 to 0 eV": 0.4, "−0.3 to 0 eV": 0.45, "0 to 0.3 eV": 0.5, "0 to 1.5 eV": 0.35}, "shares_at_the_fermi_level_percent": {"Sr 4d": 24, "Ag 4d": 2, "the rest": 74}, "states_at_the_fermi_level_per_eV_per_atom_of_its_element": {"Sr 4d": 1.42, "Ag 4d": 0.038}}, "ground_state": {"method": "r²SCAN", "program": "our DFT code", "energy_above_hull_meV_per_atom": 19, "magnetic_order": "none"}, "notes_on_the_results": {"notes": ["Within 1.5 eV of the Fermi level the density of states, per eV and atom and averaged over about 0.1 eV, is highest (0.51) at +0.15 eV. Within 1.5 eV of the Fermi level it is lowest (0.26) at +1.20 eV.", "The rest of the states lies in shells that aren't named, such as most elements' outer s, or in no orbital, as between the atoms. At the Fermi level it is so large that the named shells are a poor description. Most metals' empty p shells aren't projected on, so their neighbours' counts and shares take in part of that weight."]}, "run_times": {"this_property": ["Our DFT code, r²SCAN single point with density of states, 2 runs (13 atoms, 245 k-points, 1,690-point k-mesh for the density of states): 67 to 85 s each on 16 vCPUs (AMD EPYC).", "Of these, the runs added for the analysis of the shells (methods run: r²SCAN) used 18 vCPU-minutes.", "Of these, the runs added for the analysis of the Fermi level (methods run: r²SCAN) used 23 vCPU-minutes.", "A calculation may also rest on runs that weren't added for it."]}}